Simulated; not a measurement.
{"formula": "C11H10O2", "space_group": "P-1", "property": "band gap", "method": {"name": "HSE06, without phonons or spin–orbit coupling, but for the values that name the coupling", "program": "dft", "known_error": ""}, "notes": ["HSE06's band edges were sought on its k-mesh, at points where the ground state's bands lie at or near their edges, and where its own levels pointed to a narrower gap. So a place that symmetry doesn't fix is usually taken from those bands, and is only rough.", "Coordinates of k are in the reciprocal axes of the conventional cell."], "structure": {"cell": {"a": 6.248, "b": 6.646, "c": 10.21, "alpha": 83.9, "beta": 77.06, "gamma": 78.31}, "sites": [["C", "2i", 0.0082, 0.3126, 0.216], ["C", "2i", 0.0789, 0.803, 0.1366], ["C", "2i", 0.0906, 0.7786, 0.2816], ["C", "2i", 0.0713, 0.2352, 0.4793], ["C", "2i", 0.0921, 0.206, 0.6167], ["C", "2i", 0.1437, 0.7125, 0.5478], ["C", "2i", 0.1763, 0.671, 0.6786], ["C", "2i", 0.2266, 0.2561, 0.238], ["C", "2i", 0.2542, 0.2182, 0.3703], ["C", "2i", 0.3118, 0.7369, 0.3121], ["C", "2i", 0.4251, 0.2424, 0.1231], ["H", "2i", 0.0175, 0.6547, 0.8864], ["H", "2i", 0.0938, 0.1804, 0.874], ["H", "2i", 0.1472, 0.9371, 0.087], ["H", "2i", 0.1798, 0.6697, 0.084], ["H", "2i", 0.2578, 0.1766, 0.6397], ["H", "2i", 0.3434, 0.6211, 0.6966], ["H", "2i", 0.3818, 0.2277, 0.0272], ["H", "2i", 0.4204, 0.1735, 0.3919], ["H", "2i", 0.4982, 0.3815, 0.112], ["H", "2i", 0.4456, 0.8891, 0.8597], ["O", "2i", 0.3281, 0.7007, 0.4455], ["O", "2i", 0.4864, 0.7291, 0.2293]], "relaxed_in": "r²SCAN+rVV10", "starting_structure": "a measured one from the Crystallography Open Database"}, "values": {"band_gap_eV": 3.63, "gap_type": "indirect", "valence_top_at": "zone-boundary point k = (0.5, 0, 0)", "conduction_bottom_at": "near k = (0.19, 0.43, −0.26)", "least_direct_gap_eV": 3.74, "least_direct_gap_at": "zone-boundary point k = (0, 0, 0.5)", "band_gap_with_spin_orbit_eV": 3.63}, "ground_state": {"method": "r²SCAN+rVV10", "program": "dft", "energy_above_hull_meV_per_atom": 161, "band_gap_eV": 2.92, "magnetic_order": "none"}, "notes_on_the_results": {"notes": ["Spin–orbit coupling doesn't change the gap in r²SCAN on this structure, and so is taken not to change HSE06's.", "The remaining notes are on the crystal's structure and ground state.", "Its volume ends 9% smaller than in the measured structure from which it began. The calculation leaves out thermal and zero-point expansion."]}, "run_times": {"this_property": ["HSE06 single point with band energies (46 atoms, 32 k-points, bands at 6 k-points): 45 s on 32 vCPUs (Intel Xeon).", "r²SCAN single point, 2 runs (46 atoms): 8 s (32 k-points) and 23 s (108 k-points) on 16 vCPUs (Intel Xeon).", "r²SCAN single point with band energies, 2 runs (46 atoms, 32 k-points): 19 s (bands at 52 k-points) and 37 s (bands at 113 k-points) on 16 vCPUs (Intel Xeon).", "r²SCAN+SOC single point with band energies (46 atoms, 32 k-points, with a search for the band edges over many further k-points): 51 s on 16 vCPUs (Intel Xeon).", "Together these used 61 vCPU-minutes.", "Of these, the runs added for a study of the band edges with spin–orbit coupling (methods run: r²SCAN, r²SCAN+SOC) used 37 vCPU-minutes.", "A calculation may also rest on runs that weren't added for it."]}}